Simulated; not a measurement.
{"formula": "La6CoZn2", "space_group": "P-62m", "property": "relaxed structure and formation energy", "method": {"name": "r²SCAN", "program": "dft", "known_error": "On alloys and other crystals with few anions or none in our tests, it missed measured formation enthalpies by 0.05 eV per atom and volumes by 1.5% on average. Its competing phases and elements may have used any of our builds. Put on one zero, their energies agreed within 0.13 meV per atom in nine of ten, but about one magnetic run in fifty ended in another state."}, "notes": ["A learned potential took the relaxation's first steps, and DFT finished it. No distortion of lower symmetry was looked for, except any that an order of spins or orbitals brings, so the crystal may be unstable against one.", "The hull is built from a list of measured and predicted phases of these elements, in the same method. Most of those were relaxed by a learned potential and then loosely by DFT, which in a few left the potential's cell as it was.", "In our tests the cohesive energies of 22 transition metals missed by 0.4 eV per atom on average, and a compound carries its elements' errors in proportion.", "The states at the Fermi level are averaged over about 0.1 eV.", "A label such as La1 counts that element's sites, in the structure's order.", "The formation energy is relative to double hcp La, ferromagnetic fcc Co (lower in r²SCAN than its usual form) and hcp Zn.", "Our list of phases has no other structure of this formula, so none was compared.", "r²SCAN puts the magnetic metals Cr, Fe and Co too low in energy beside many of their compounds, so one that has been made can seem unstable, most of all where that element is among its competing phases. In our tests, the formation energies of CoSb, Co₂P, Zr₂Co, HfCo₂, FeGe, FeSi and Cr₃Si lay about 0.1 to 0.2 eV per atom above measured ones, but those of Pt's alloys with Cr or Fe (CrPt₃, FePt, FePt₃ and Fe₃Pt) lay about as far below."], "structure": {"cell": {"a": 8.765, "c": 3.829}, "sites": [["La", "3f", 0.4114, 0, 0], ["La", "3g", 0.7693, 0, 0.5], ["Co", "1a", 0, 0, 0], ["Zn", "2d", "1/3", "2/3", 0.5]], "relaxed_in": "r²SCAN", "before_relaxation": {"source": "a calculated one from the Alexandria database", "space_group": "P-62m", "cell": {"a": 8.855, "c": 3.773}, "sites": [["La", "3f", 0.4104, 0, 0], ["La", "3g", 0.7661, 0, 0.5], ["Co", "1a", 0, 0, 0], ["Zn", "2d", "1/3", "2/3", 0.5]]}}, "values": {"formation_energy_eV_per_atom": -0.128, "energy_above_hull_meV_per_atom": 53, "cohesive_energy_eV_per_atom": 3.6, "band_gap_eV": 0.0, "states_at_fermi_level_per_eV_per_atom": 1.15, "unenhanced_sommerfeld_coefficient_mJ_per_K2_per_mol_of_atoms": 2.7, "density_g_per_cm3": 6.67, "volume_Å3_per_atom": 28.31, "magnetic_order": "none", "dimensions_of_bonding": 3, "is_polar": false, "nearest_neighbours_Å": {"La–Co": 2.78, "La–Zn": 3.27}, "neighbours": {"La1": "4 Zn at 3.27 Å, 1 Co at 3.61 Å and 8 La (6 at 3.67 and 2 at 3.83 Å)", "La2": "2 Co at 2.78 Å (87° apart), 2 Zn at 3.46 Å and 10 La (2 at 3.50, 6 at 3.67 and 2 at 3.83 Å)", "Co": "9 La (6 at 2.78 and 3 at 3.61 Å)", "Zn": "9 La (6 at 3.27 and 3 at 3.46 Å)"}, "shortest_distances_of_other_pairs_Å": {"Co–Co": 3.83, "Zn–Zn": 3.83}, "lowest_mixture_of_other_formulas": [{"formula": "La2Zn", "space_group": "I4/mmm", "share_of_atoms": 0.667, "formation_energy_eV_per_atom": -0.242, "structure_is_by_analogy": true}, {"formula": "La4Co", "space_group": "I4_1/amd", "share_of_atoms": 0.185, "formation_energy_eV_per_atom": -0.05, "structure_is_from": "Alexandria"}, {"formula": "LaCo", "space_group": "P6_3/mmc", "share_of_atoms": 0.148, "formation_energy_eV_per_atom": -0.07, "structure_is_from": "our own calculations"}], "energy_above_that_mixture_meV_per_atom": 53}, "notes_on_the_results": {"notes": ["No lower state came from starting with parallel or opposed spins."]}, "run_times": {"relaxation_and_ground_state": ["The learned potential PET-OMat, first guess at the structure, which DFT may not use (9 atoms): 10 s on 4 vCPUs (Intel Xeon).", "r²SCAN single point, 13 runs: from 15 s (9 atoms, 144 k-points, light settings) to 3.3 min (9 atoms, 144 k-points, spin-polarised, light settings) on 4 vCPUs (AMD EPYC), summing to 15 min.", "r²SCAN single point, 5 runs (18 atoms, spin-polarised, light settings): from 18 s to 51 s (both of those: 80 k-points) on 16 vCPUs (AMD EPYC), summing to 3.1 min.", "r²SCAN relaxation (9 atoms, 250 k-points, 4 steps): 13 s on 16 vCPUs (AMD EPYC).", "r²SCAN single point with band energies (9 atoms, 250 k-points, bands at 108 k-points): 22 s on 16 vCPUs (AMD EPYC).", "Together these used 2.0 vCPU-hours."]}}